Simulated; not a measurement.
{"formula": "Ag4Zn3In", "space_group": "Immm", "property": "electric field gradients and quadrupole couplings", "method": {"name": "r²SCAN", "program": "dft", "known_error": "In our tests on 74 crystals, 83 quadrupole couplings of various elements lay typically 10% from the measured ones, and within 25% four times in five, though small ones can be far off."}, "notes": ["The gradients are for atoms at rest. Vzz is the tensor's principal value of largest size. A coupling is the size of eQVzz/h, for the isotope's tabulated quadrupole moment Q (Stone, IAEA, INDC(NDS)-0833, 2021). A site's number counts its element's sites in the structure's order.", "Spin–orbit coupling is left out, which can move the gradients at and beside In. In our tests it moved some heavy elements' by next to nothing, and Bi's in Bi₂Se₃ by over half."], "caution": "Some of these results are doubtful; see the notes after them.", "structure": {"cell": {"a": 3.223, "b": 4.59, "c": 18.196}, "sites": [["Ag", "4i", 0, 0, 0.1184], ["Ag", "4i", 0, 0, 0.3568], ["Zn", "2b", 0, 0.5, 0.5], ["Zn", "4j", 0.5, 0, 0.2388], ["In", "2d", 0.5, 0, 0.5]], "relaxed_in": "r²SCAN", "starting_structure": "a calculated one from the Alexandria database"}, "values": {"sites": {"Ag1": {"Vzz_1e21_V_per_m2": 2.72, "asymmetry": 0.73}, "Ag2": {"Vzz_1e21_V_per_m2": -2.66, "asymmetry": 0.83}, "Zn1": {"Vzz_1e21_V_per_m2": -1.37, "asymmetry": 0.85, "isotope": "67Zn", "quadrupole_coupling_size_MHz": 4.04, "highest_NQR_line_MHz": 1.1}, "Zn2": {"Vzz_1e21_V_per_m2": -2.21, "asymmetry": 0.04, "isotope": "67Zn", "quadrupole_coupling_size_MHz": 6.51, "highest_NQR_line_MHz": 1.95}, "In": {"Vzz_1e21_V_per_m2": -3.13, "asymmetry": 0.65, "Vzz_axis": "along b", "isotope": "115In", "quadrupole_coupling_size_MHz": 58.4, "highest_NQR_line_MHz": 9.39}}}, "ground_state": {"method": "r²SCAN", "program": "dft", "energy_above_hull_meV_per_atom": 65, "magnetic_order": "none"}, "notes_on_the_results": {"notes": ["At In, a coarser mesh of k-points changes the gradient by 8%.", "By Löwdin's projections, In's p orbital along the axis of Vzz holds 1.07 electrons, and the two across it 0.94 each on average. These counts move charge from anions to cations, so they compare only between sites with like neighbours, and to about 0.03 electron. In our tests an imbalance of under 0.2 electron followed the gradient poorly.", "At Ag1, Ag2, Zn1 and Zn2, a coarser mesh of k-points may change the gradient by up to a quarter, or by 0.04 × 10²¹ V/m² where it is small.", "Where the asymmetry is near 1, Vzz's sign and axis say little.", "The remaining notes are on the crystal's structure and ground state.", "The crystal's relaxation began in space group C2/m with 8 atoms in the primitive cell, and ended within 0.03 Å of the higher symmetry of space group Immm."]}, "run_times": {"this_property": ["r²SCAN single point with electric field gradients, 2 runs (8 atoms): 23 s (1,600 k-points) and 41 s (3,125 k-points) on 16 vCPUs (AMD EPYC).", "r²SCAN single point (8 atoms, 640 k-points): 17 s on 16 vCPUs (AMD EPYC).", "Together these used 22 vCPU-minutes."]}}